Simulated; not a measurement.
{"series": "Responses to fields and strains: Fluorite oxides with 2 Al on cation sites and 1 anion vacancy, in a cell of 32 formula units, as a (111) film at 0% strain", "what_changes": "the host", "about": "These values are gathered from the members' own records, and the series may have further members that aren't given here. A pair of members is compared in the methods that have both. The methods disagree on it if two put it in opposite orders, each by more than any stated margin, and it's otherwise too close to tell if one is within that margin. Signs are counted likewise. A percentage is null where the mean size is within the margin. Agreement between methods doesn't show that they're right.", "quantities": [{"quantity": "the polar phase's static permittivity normal to the film", "methods_and_checks": ["DFT, for one domain at 0 K, from structures that the learned potential PET-MAD proposed. Each functional has its own relaxations. Against measurements, the static permittivity of stress-free cells in r²SCAN+rVV10 had errors of −31 to +145% (8 values) in HfO2 and its alloys and −11 to +27% (6 values) in ZrO2 and its alloys."], "members": [{"member": "Hf0.5Zr0.5O2", "r²SCAN+rVV10": 26.5, "r²SCAN": 26.6, "PBEsol": 28.3, "LDA": 26.7}, {"member": "HfO2", "r²SCAN+rVV10": 24.5, "r²SCAN": 24.2, "PBEsol": 26.0, "LDA": 24.5}, {"member": "ZrO2", "r²SCAN+rVV10": 30.7, "r²SCAN": 30.6, "PBEsol": 33.3, "LDA": 32.5}], "agreement": {"margin": 0.3, "all methods": {"on_each_member's_sign": {"agree": 3, "disagree": 0}, "on_each_pair's_order": {"agree": 3, "disagree": 0}}, "r²SCAN against r²SCAN+rVV10": {"on_each_member's_sign": {"agree": 3, "disagree": 0}, "on_each_pair's_order": {"agree": 3, "disagree": 0}, "mean_difference": -0.1, "mean_absolute_difference_as_percent_of_the_mean_size": 0.6, "mean_absolute_difference_in_changes_between_members_as_percent_of_their_mean_size": 6.5}, "PBEsol against r²SCAN+rVV10": {"on_each_member's_sign": {"agree": 3, "disagree": 0}, "on_each_pair's_order": {"agree": 3, "disagree": 0}, "mean_difference": 1.97, "mean_absolute_difference_as_percent_of_the_mean_size": 7.2, "mean_absolute_difference_in_changes_between_members_as_percent_of_their_mean_size": 17.7}, "LDA against r²SCAN+rVV10": {"on_each_member's_sign": {"agree": 3, "disagree": 0}, "on_each_pair's_order": {"agree": 3, "disagree": 0}, "mean_difference": 0.667, "mean_absolute_difference_as_percent_of_the_mean_size": 2.4, "mean_absolute_difference_in_changes_between_members_as_percent_of_their_mean_size": 29.0}}}, {"quantity": "the polar phase's e33, in C/m²", "methods_and_checks": ["DFT, for one domain at 0 K, from structures that the learned potential PET-MAD proposed. Each functional has its own relaxations. Signs are for an axis along the polarisation, as counted from the fluorite structure. This quantity wasn't checked against measurements in HfO2 or ZrO2."], "members": [{"member": "Hf0.5Zr0.5O2", "r²SCAN+rVV10": -1.45, "r²SCAN": -1.21, "PBEsol": -1.47, "LDA": -1.47}, {"member": "HfO2", "r²SCAN+rVV10": -1.55, "r²SCAN": -1.28, "PBEsol": -1.52, "LDA": -1.36}, {"member": "ZrO2", "r²SCAN+rVV10": -1.51, "r²SCAN": -1.15, "PBEsol": -1.61, "LDA": -1.92}], "agreement": {"margin": 0.015, "all methods": {"on_each_member's_sign": {"agree": 3, "disagree": 0}, "on_each_pair's_order": {"agree": 0, "disagree": 3}}, "r²SCAN against r²SCAN+rVV10": {"on_each_member's_sign": {"agree": 3, "disagree": 0}, "on_each_pair's_order": {"agree": 2, "disagree": 1}, "mean_difference": 0.29, "mean_absolute_difference_as_percent_of_the_mean_size": 19.3, "mean_absolute_difference_in_changes_between_members_as_percent_of_their_mean_size": 120.0}, "PBEsol against r²SCAN+rVV10": {"on_each_member's_sign": {"agree": 3, "disagree": 0}, "on_each_pair's_order": {"agree": 2, "disagree": 1}, "mean_difference": -0.03, "mean_absolute_difference_as_percent_of_the_mean_size": 3.3, "mean_absolute_difference_in_changes_between_members_as_percent_of_their_mean_size": 130.0}, "LDA against r²SCAN+rVV10": {"on_each_member's_sign": {"agree": 3, "disagree": 0}, "on_each_pair's_order": {"agree": 1, "disagree": 2}, "mean_difference": -0.08, "mean_absolute_difference_as_percent_of_the_mean_size": 13.7, "mean_absolute_difference_in_changes_between_members_as_percent_of_their_mean_size": 600.0}}}, {"quantity": "the polar phase's d33 with its plane clamped, in pm/V", "methods_and_checks": ["DFT, for one domain at 0 K, from structures that the learned potential PET-MAD proposed. Each functional has its own relaxations. Signs are for an axis along the polarisation, as counted from the fluorite structure. This quantity wasn't checked against measurements in HfO2 or ZrO2."], "members": [{"member": "Hf0.5Zr0.5O2", "r²SCAN+rVV10": -3.66, "r²SCAN": -3.42, "PBEsol": -3.98, "LDA": -2.49}, {"member": "HfO2", "r²SCAN+rVV10": -3.75, "r²SCAN": -3.06, "PBEsol": -3.8, "LDA": -2.16}, {"member": "ZrO2", "r²SCAN+rVV10": -3.59, "r²SCAN": -2.99, "PBEsol": -4.17, "LDA": -3.94}], "agreement": {"margin": 0.05, "all methods": {"on_each_member's_sign": {"agree": 3, "disagree": 0}, "on_each_pair's_order": {"agree": 0, "disagree": 3}}, "r²SCAN against r²SCAN+rVV10": {"on_each_member's_sign": {"agree": 3, "disagree": 0}, "on_each_pair's_order": {"agree": 2, "disagree": 1}, "mean_difference": 0.51, "mean_absolute_difference_as_percent_of_the_mean_size": 13.9, "mean_absolute_difference_in_changes_between_members_as_percent_of_their_mean_size": 281.2}, "PBEsol against r²SCAN+rVV10": {"on_each_member's_sign": {"agree": 3, "disagree": 0}, "on_each_pair's_order": {"agree": 0, "disagree": 3}, "mean_difference": -0.317, "mean_absolute_difference_as_percent_of_the_mean_size": 8.6, "mean_absolute_difference_in_changes_between_members_as_percent_of_their_mean_size": 331.2}, "LDA against r²SCAN+rVV10": {"on_each_member's_sign": {"agree": 3, "disagree": 0}, "on_each_pair's_order": {"agree": 0, "disagree": 3}, "mean_difference": 0.803, "mean_absolute_difference_as_percent_of_the_mean_size": 28.3, "mean_absolute_difference_in_changes_between_members_as_percent_of_their_mean_size": 1212.5}}}, {"quantity": "the tetragonal phase's static permittivity normal to the film, with its fourfold axis at about 55° to the film's normal", "methods_and_checks": ["DFT, for one domain at 0 K, from structures that the learned potential PET-MAD proposed. Each functional has its own relaxations. Against measurements, the static permittivity of stress-free cells in r²SCAN+rVV10 had errors of −31 to +145% (8 values) in HfO2 and its alloys and −11 to +27% (6 values) in ZrO2 and its alloys."], "members": [{"member": "Hf0.5Zr0.5O2", "note": "In every method the tetragonal cell has distorted with the cell's own period, and only 42 to 69% of the Hf and Zr that could have eight bonds keep them. That can halve its permittivity.", "r²SCAN+rVV10": 34.9, "r²SCAN": 30.8, "PBEsol": 39.0, "LDA": 33.9}, {"member": "HfO2", "note": "In every method the tetragonal cell has distorted with the cell's own period, and only 42 to 50% of the Hf and Zr that could have eight bonds keep them. That can halve its permittivity.", "r²SCAN+rVV10": 29.3, "r²SCAN": 30.0, "PBEsol": 31.4, "LDA": 30.0}, {"member": "ZrO2", "r²SCAN+rVV10": 36.4, "r²SCAN": 34.1, "PBEsol": 38.0, "LDA": 36.6}], "agreement": {"margin": 0.3, "all methods": {"on_each_member's_sign": {"agree": 3, "disagree": 0}, "on_each_pair's_order": {"agree": 2, "disagree": 1}}, "r²SCAN against r²SCAN+rVV10": {"on_each_member's_sign": {"agree": 3, "disagree": 0}, "on_each_pair's_order": {"agree": 3, "disagree": 0}, "mean_difference": -1.9, "mean_absolute_difference_as_percent_of_the_mean_size": 7.1, "mean_absolute_difference_in_changes_between_members_as_percent_of_their_mean_size": 67.6}, "PBEsol against r²SCAN+rVV10": {"on_each_member's_sign": {"agree": 3, "disagree": 0}, "on_each_pair's_order": {"agree": 2, "disagree": 1}, "mean_difference": 2.6, "mean_absolute_difference_as_percent_of_the_mean_size": 7.8, "mean_absolute_difference_in_changes_between_members_as_percent_of_their_mean_size": 35.2}, "LDA against r²SCAN+rVV10": {"on_each_member's_sign": {"agree": 3, "disagree": 0}, "on_each_pair's_order": {"agree": 3, "disagree": 0}, "mean_difference": -0.0333, "mean_absolute_difference_as_percent_of_the_mean_size": 1.9, "mean_absolute_difference_in_changes_between_members_as_percent_of_their_mean_size": 23.9}}}]}